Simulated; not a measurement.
{"material": "amorphous Ge₀.₈Ta₀.₂O₂.₁ on 4H-SiC", "family": "amorphous insulators on GaN and silicon carbide", "design": {"channel": "4H-SiC", "host": "Ge", "guest": "Ta", "share": 0.2, "nitrogen": 0}, "what": "one cell of amorphous Ge₀.₈Ta₀.₂O₂.₁", "formula": "Ta8Ge32O84", "method": "Quenched from the melt with the learned potential PET-MAD, which also gave the vibrations, and relaxed with its cell in r²SCAN (our DFT code). The gap with vibrations is from one snapshot, so its difference from the gap at rest is noisy. A gap is at Γ. It passes over one filled level for every 20 anions, and up to as many empty ones that are spread over fewer than ten atoms. The optical permittivity is from r²SCAN in VASP.", "check_against_measurements": {"summary": "Barriers for holes were compared with 18 photoemission values from three groups, mostly of simple oxides on GaN. A change of insulator within one group's values was 0.63 eV off, against 1.03 eV for predicting no change, but among the metal oxides alone it was hardly better than predicting no change. Barriers for electrons failed the same check (1.6 eV off, no better than no change), and oxynitrides, the interface's own dipole and the other properties are unchecked.", "properties": {"barrier for holes": {"bar": "missed, with an error in a change of 0.63 eV, where 0.5 was allowed and predicting no change gives 1.03", "least_change_taken_as_resolved": "0.65 eV"}}, "failed": {"barrier for electrons": "an error in a change of 1.63 eV, against a bar of 0.50 and 1.60 for predicting no change"}}, "known_limit": "Against 12 measured cases on GaN and SiC, ten of this method's conduction edges were within about 0.8 eV, as often high as low. MgO's was about 3 eV too low, and that of an oxide of Al and Ti 1.5 eV too high. So a change in the barrier for electrons between insulators was no better than predicting none.", "caveats": ["By our own rule, a cell is partly crystallised if its cations' strongest Bragg peak is over half a perfect crystal's. Glassy ones have 0.15 to 0.4 of it, and some lie between.", "The hybrid's gaps of these glasses can miss those of real films by about 2 eV either way. Silica's is 9.9 eV against a measured 8.9 (Afanas'ev and Stesmans, 2000), and MgO's barriers on GaN are 2.3 eV for holes and 0.1 for electrons, against a measured 1.2 and 2.8 (Supardan and colleagues, 2019)."], "quench_ps": 14.7, "partly_crystallised": false, "density_g_cm3": 4.156, "optical_permittivity_zz": 2.776, "gap_ev": {"r2scan": 4.01, "hse06": 5.186, "dielectric_dependent_pbe0": 7.106, "dielectric_dependent_pbe0_with_vibrations": 6.812}, "cations": {"Ge": {"anions_around": 4.062, "median_bond_angstrom": 1.747}, "Ta": {"anions_around": 5.0, "median_bond_angstrom": 1.919}}, "largest_force_left_ev_angstrom": 0.051, "structure_from_learned_potential": {"lattice_angstrom": [[12.667, 0.0, 0.0], [0.0, 12.667, 0.0], [0.0, 0.0, 12.667]], "sites_fractional": [["O", 0.0225, 0.8137, 0.3286], ["O", 0.8262, 0.1914, 0.6682], ["O", 0.5991, 0.1434, 0.9323], ["O", 0.7869, 0.3284, 0.337], ["Ge", 0.2047, 0.2566, 0.2318], ["O", 0.3986, 0.4298, 0.7737], ["Ge", 0.0986, 0.5398, 0.6897], ["O", 0.1294, 0.209, 0.5501], ["Ge", 0.3571, 0.0714, 0.1396], ["O", 0.3961, 0.6438, 0.8475], ["O", 0.8208, 0.3712, 0.8514], ["O", 0.3867, 0.0622, 0.0058], ["Ge", 0.3554, 0.5584, 0.7471], ["O", 0.96, 0.242, 0.4248], ["Ge", 0.7477, 0.9842, 0.3727], ["O", 0.7649, 0.2133, 0.0127], ["Ge", 0.6951, 0.4147, 0.8104], ["Ge", 0.0859, 0.3367, 0.0263], ["Ge", 0.6888, 0.2067, 0.6735], ["Ge", 0.1634, 0.3456, 0.5607], ["O", 0.3822, 0.7053, 0.0651], ["O", 0.1816, 0.264, 0.9579], ["Ta", 0.6435, 0.8543, 0.5825], ["Ge", 0.1787, 0.1878, 0.8433], ["O", 0.8478, 0.6944, 0.2364], ["Ge", 0.0575, 0.5971, 0.0329], ["O", 0.0327, 0.9883, 0.2004], ["O", 0.0282, 0.0288, 0.4239], ["Ge", 0.9005, 0.8629, 0.6717], ["O", 0.2293, 0.259, 0.7399], ["O", 0.6103, 0.1033, 0.7188], ["Ge", 0.5026, 0.0201, 0.4279], ["O", 0.2717, 0.5592, 0.2077], ["O", 0.4404, 0.2368, 0.6217], ["O", 0.649, 0.0281, 0.106], ["O", 0.6622, 0.215, 0.2265], ["Ta", 0.9224, 0.111, 0.7506], ["Ge", 0.265, 0.6769, 0.1355], ["O", 0.7392, 0.882, 0.4589], ["O", 0.9565, 0.6681, 0.9694], ["O", 0.6116, 0.0151, 0.3226], ["O", 0.6004, 0.4078, 0.1359], ["Ta", 0.7269, 0.0689, 0.9813], ["Ge", 0.6746, 0.4788, 0.0445], ["O", 0.5221, 0.5973, 0.4219], ["O", 0.0086, 0.569, 0.7894], ["O", 0.3074, 0.8569, 0.9027], ["O", 0.2208, 0.7806, 0.2138], ["O", 0.5372, 0.7986, 0.4905], ["O", 0.9546, 0.7969, 0.7814], ["O", 0.4138, 0.2238, 0.8214], ["Ge", 0.9524, 0.6576, 0.5434], ["O", 0.5183, 0.809, 0.9308], ["O", 0.0809, 0.6243, 0.5808], ["O", 0.6546, 0.249, 0.5468], ["O", 0.5648, 0.8552, 0.7127], ["O", 0.2936, 0.3746, 0.5951], ["O", 0.8043, 0.429, 0.0616], ["O", 0.9626, 0.9887, 0.6808], ["O", 0.6159, 0.7371, 0.2868], ["O", 0.6254, 0.4673, 0.9175], ["Ta", 0.9982, 0.6735, 0.2948], ["Ge", 0.5939, 0.0996, 0.2063], ["O", 0.6868, 0.7058, 0.6072], ["O", 0.854, 0.0157, 0.055], ["Ta", 0.5174, 0.2784, 0.5029], ["O", 0.2797, 0.3597, 0.2814], ["O", 0.2258, 0.0569, 0.8512], ["Ge", 0.0775, 0.9423, 0.3243], ["O", 0.3907, 0.7493, 0.3135], ["O", 0.6364, 0.299, 0.7634], ["O", 0.6822, 0.4978, 0.7023], ["O", 0.0451, 0.1708, 0.8027], ["O", 0.322, 0.5362, 0.4382], ["O", 0.5784, 0.9929, 0.5375], ["O", 0.5475, 0.3471, 0.3614], ["O", 0.2187, 0.569, 0.7476], ["O", 0.1788, 0.6612, 0.0255], ["Ge", 0.901, 0.028, 0.1818], ["Ge", 0.336, 0.9915, 0.9011], ["Ge", 0.752, 0.6151, 0.6833], ["Ge", 0.522, 0.1432, 0.8216], ["O", 0.0177, 0.6021, 0.1638], ["O", 0.2576, 0.1645, 0.145], ["O", 0.8376, 0.081, 0.8585], ["Ge", 0.4383, 0.5406, 0.5147], ["Ta", 0.2265, 0.4922, 0.3398], ["O", 0.8213, 0.9473, 0.2636], ["Ge", 0.509, 0.7279, 0.3786], ["O", 0.8681, 0.579, 0.6179], ["O", 0.4628, 0.1334, 0.2028], ["Ge", 0.5653, 0.8997, 0.8399], ["O", 0.7828, 0.1093, 0.4186], ["O", 0.496, 0.4212, 0.5438], ["O", 0.4751, 0.1556, 0.4255], ["Ge", 0.0714, 0.1619, 0.4336], ["Ta", 0.6559, 0.3604, 0.2691], ["O", 0.4602, 0.005, 0.8255], ["Ge", 0.852, 0.2081, 0.348], ["O", 0.4122, 0.6097, 0.6304], ["O", 0.9392, 0.7948, 0.5585], ["O", 0.7687, 0.8958, 0.6694], ["O", 0.2094, 0.9327, 0.3547], ["O", 0.4067, 0.9416, 0.3801], ["O", 0.9211, 0.6263, 0.4138], ["O", 0.1587, 0.1719, 0.3288], ["Ge", 0.3146, 0.8676, 0.2883], ["O", 0.1439, 0.4044, 0.4359], ["O", 0.1172, 0.5986, 0.3448], ["O", 0.7045, 0.5128, 0.2896], ["Ge", 0.9295, 0.6714, 0.8349], ["O", 0.6793, 0.611, 0.0877], ["O", 0.9675, 0.2752, 0.9935], ["Ge", 0.3577, 0.3093, 0.7122], ["Ge", 0.8404, 0.3213, 0.9811], ["O", 0.8915, 0.1602, 0.2244], ["O", 0.7938, 0.6495, 0.8126], ["O", 0.106, 0.3256, 0.1618], ["Ta", 0.7139, 0.6431, 0.2291], ["O", 0.0737, 0.4678, 0.9872], ["O", 0.6781, 0.9508, 0.8961], ["O", 0.0782, 0.4089, 0.6516], ["O", 0.3463, 0.9403, 0.1727], ["Ge", 0.3934, 0.7488, 0.9353]]}, "structure_after_r2scan": {"lattice_angstrom": [[12.885, 0.264, -0.144], [0.264, 12.295, 0.014], [-0.144, 0.014, 12.91]], "sites_fractional": [["O", 0.0319, 0.8105, 0.3327], ["O", 0.819, 0.1996, 0.68], ["O", 0.6031, 0.145, 0.9333], ["O", 0.7801, 0.3287, 0.3468], ["Ge", 0.2028, 0.2485, 0.2297], ["O", 0.4012, 0.4288, 0.7651], ["Ge", 0.0988, 0.5411, 0.6896], ["O", 0.1408, 0.2068, 0.5418], ["Ge", 0.3635, 0.0675, 0.1342], ["O", 0.3975, 0.6464, 0.8345], ["O", 0.8199, 0.3615, 0.8613], ["O", 0.3873, 0.0688, 0.0024], ["Ge", 0.3509, 0.5599, 0.7392], ["O", 0.9578, 0.2391, 0.4321], ["Ge", 0.7467, 0.9805, 0.3763], ["O", 0.7638, 0.21, 0.021], ["Ge", 0.6975, 0.4163, 0.8181], ["Ge", 0.0809, 0.3347, 0.0263], ["Ge", 0.6831, 0.2093, 0.6802], ["Ge", 0.1667, 0.3476, 0.5533], ["O", 0.3809, 0.6879, 0.0539], ["O", 0.177, 0.2674, 0.954], ["Ta", 0.6414, 0.8586, 0.5847], ["Ge", 0.1761, 0.1938, 0.8383], ["O", 0.8426, 0.6981, 0.2477], ["Ge", 0.0513, 0.6025, 0.0324], ["O", 0.0283, 0.9836, 0.203], ["O", 0.0396, 0.0231, 0.4257], ["Ge", 0.8969, 0.8704, 0.666], ["O", 0.2289, 0.2659, 0.74], ["O", 0.6126, 0.1014, 0.7243], ["Ge", 0.5023, 0.0229, 0.4219], ["O", 0.2762, 0.551, 0.2021], ["O", 0.4409, 0.2316, 0.6205], ["O", 0.6505, 0.0264, 0.1073], ["O", 0.6585, 0.2163, 0.2312], ["Ta", 0.918, 0.1179, 0.7613], ["Ge", 0.2667, 0.669, 0.1256], ["O", 0.7321, 0.8764, 0.4603], ["O", 0.9583, 0.6815, 0.9618], ["O", 0.6133, 0.0178, 0.3235], ["O", 0.603, 0.4141, 0.1404], ["Ta", 0.7288, 0.0628, 0.9855], ["Ge", 0.6756, 0.4834, 0.0514], ["O", 0.5219, 0.5999, 0.4296], ["O", 0.0108, 0.5649, 0.7884], ["O", 0.314, 0.8587, 0.9042], ["O", 0.229, 0.7812, 0.1988], ["O", 0.5326, 0.8037, 0.4966], ["O", 0.9556, 0.7991, 0.7709], ["O", 0.4135, 0.22, 0.8174], ["Ge", 0.9525, 0.6613, 0.5421], ["O", 0.5228, 0.7962, 0.9297], ["O", 0.0797, 0.6345, 0.587], ["O", 0.6496, 0.2443, 0.5523], ["O", 0.5719, 0.8552, 0.716], ["O", 0.2931, 0.3745, 0.5926], ["O", 0.8045, 0.4292, 0.068], ["O", 0.9548, 0.9978, 0.6818], ["O", 0.6092, 0.7472, 0.2941], ["O", 0.6318, 0.4754, 0.9229], ["Ta", 0.9951, 0.6728, 0.2947], ["Ge", 0.5944, 0.0998, 0.2052], ["O", 0.6882, 0.7053, 0.6046], ["O", 0.8518, 0.0069, 0.0645], ["Ta", 0.514, 0.2776, 0.5058], ["O", 0.2833, 0.3447, 0.2816], ["O", 0.2303, 0.0599, 0.8457], ["Ge", 0.0849, 0.9408, 0.3223], ["O", 0.3891, 0.743, 0.3177], ["O", 0.6319, 0.3049, 0.7686], ["O", 0.6943, 0.4961, 0.7068], ["O", 0.0439, 0.1769, 0.8018], ["O", 0.3258, 0.532, 0.4278], ["O", 0.574, 0.0011, 0.5357], ["O", 0.5478, 0.3536, 0.3682], ["O", 0.2167, 0.5666, 0.7497], ["O", 0.175, 0.6521, 0.0233], ["Ge", 0.8965, 0.0237, 0.1899], ["Ge", 0.3417, 0.9955, 0.8985], ["Ge", 0.7592, 0.6145, 0.6815], ["Ge", 0.5254, 0.1411, 0.8243], ["O", 0.0086, 0.6166, 0.158], ["O", 0.2523, 0.149, 0.1475], ["O", 0.8389, 0.0785, 0.8668], ["Ge", 0.4333, 0.5454, 0.5124], ["Ta", 0.2317, 0.4859, 0.3318], ["O", 0.8204, 0.9428, 0.2703], ["Ge", 0.5077, 0.7343, 0.3841], ["O", 0.873, 0.5811, 0.6154], ["O", 0.4639, 0.135, 0.1955], ["Ge", 0.5705, 0.8902, 0.8442], ["O", 0.7855, 0.1046, 0.4263], ["O", 0.4921, 0.4231, 0.5493], ["O", 0.468, 0.162, 0.4187], ["Ge", 0.0738, 0.1609, 0.4326], ["Ta", 0.6514, 0.3647, 0.2769], ["O", 0.4663, 0.0016, 0.8307], ["Ge", 0.85, 0.2053, 0.3579], ["O", 0.3926, 0.6159, 0.6217], ["O", 0.931, 0.8027, 0.5524], ["O", 0.7658, 0.9044, 0.6656], ["O", 0.2177, 0.9351, 0.3404], ["O", 0.4162, 0.9419, 0.3648], ["O", 0.9309, 0.6213, 0.4154], ["O", 0.1428, 0.1696, 0.3193], ["Ge", 0.3194, 0.864, 0.2756], ["O", 0.1497, 0.4033, 0.4285], ["O", 0.1182, 0.5918, 0.3306], ["O", 0.6997, 0.5203, 0.2937], ["Ge", 0.9325, 0.6744, 0.8298], ["O", 0.6784, 0.619, 0.095], ["O", 0.9668, 0.265, 0.0061], ["Ge", 0.357, 0.3063, 0.7089], ["Ge", 0.8405, 0.3162, 0.9913], ["O", 0.8844, 0.1588, 0.2344], ["O", 0.7994, 0.6547, 0.8072], ["O", 0.1131, 0.332, 0.1579], ["Ta", 0.7097, 0.6532, 0.2347], ["O", 0.0512, 0.468, 0.9889], ["O", 0.6803, 0.9407, 0.903], ["O", 0.079, 0.4115, 0.6394], ["O", 0.3624, 0.9312, 0.1634], ["Ge", 0.3978, 0.7428, 0.9314]]}, "run_times": ["r²SCAN and HSE06 on the channel's crystal in our DFT code (8 atoms): 8 s on 16 vCPUs (Intel Xeon).", "melt, quench and vibrations of the glass with PET-MAD, 6 runs (124 atoms): 3,157 to 3,277 s each on 4 vCPUs (AMD EPYC).", "r²SCAN relaxation of the glass in our DFT code, 6 runs (124 atoms): 224 to 612 s each on 16 vCPUs (AMD EPYC).", "levels of the glass in our DFT code, once with HSE06 and twice with dielectric-dependent PBE0, 6 runs (124 atoms): 519 to 824 s each on 16 vCPUs (AMD EPYC).", "melt and quench of the insulator on the channel with PET-MAD, 10 runs (273 atoms): 649 to 1,565 s each on 16 vCPUs (AMD EPYC, Intel Xeon).", "r²SCAN relaxation of the stack in our DFT code, 10 runs (369 atoms): 189 to 391 s each on 16 vCPUs (AMD EPYC, Intel Xeon)."]}